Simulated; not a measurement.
{"formula": "KSbO2", "space_group": "C2/c", "property": "band gap", "method": {"name": "HSE06, without phonons or spin–orbit coupling, but for the values that name the coupling", "program": "dft", "known_error": "In our tests on 31 oxides and halides of Zn, Cd, Ga, In, Ge, Sn or Sb, HSE06's gap was nearly always narrower than the measured one, by 0.55 eV on average."}, "notes": ["The change that spin–orbit coupling makes to the gap is from HSE06 made self-consistent with it.", "Coordinates of k are in the reciprocal axes of the conventional cell."], "caution": "The crystal's structure or ground state is in some doubt; see the notes after the results.", "structure": {"cell": {"a": 7.879, "b": 8.325, "c": 5.598, "beta": 124.81}, "sites": [["K", "4e", 0, 0.1345, 0.25], ["Sb", "4e", 0, 0.5978, 0.25], ["O", "8f", 0.1811, 0.4488, 0.219]], "relaxed_in": "r²SCAN", "starting_structure": "a calculated one from the Materials Project"}, "values": {"band_gap_eV": 2.93, "gap_type": "direct", "valence_top_at": "zone-boundary point k = (0, 1, 0)", "conduction_bottom_at": "zone-boundary point k = (0, 1, 0)", "least_direct_gap_eV": 2.93, "band_gap_with_spin_orbit_eV": 2.93, "least_direct_gap_with_spin_orbit_eV": 2.93}, "ground_state": {"method": "r²SCAN", "program": "dft", "energy_above_hull_meV_per_atom": 0, "band_gap_eV": 2.3, "band_gap_with_spin_orbit_eV": 2.29, "magnetic_order": "none"}, "notes_on_the_results": {"notes": ["The remaining notes are on the crystal's structure and ground state.", "Learned potentials relaxed some other structures of this formula and put them higher, and DFT didn't calculate them, so one may still be lower."]}, "run_times": {"this_property": ["HSE06 single point with band energies, 2 runs (8 atoms): 7 s (3×3×3 k-mesh, bands at 2 k-points) and 9 s (60 k-points, bands at 3 k-points) on 16 vCPUs (AMD EPYC).", "HSE06+SOC single point with band energies (8 atoms, 3×3×3 k-mesh, bands at 2 k-points): 48 s on 16 vCPUs (AMD EPYC).", "Together these used 17 vCPU-minutes."]}}